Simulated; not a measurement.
{"formula": "AcCd", "space_group": "Pm-3m", "property": "Bader charges", "method": {"name": "r²SCAN, with Bader's analysis of the density", "program": "our DFT code", "known_error": "In our tests on over 100 crystals, our DFT code's and VASP's mean charges of an element differed by 0.01 e in the median, and by about 0.3 e at most, in perchlorates, where our DFT code's match a calculation with all the electrons."}, "notes": ["A Bader charge is not an oxidation state: in a salt it's usually smaller, and in an alloy it also counts how the atoms share the space.", "Our own script averages the atoms' charges, and gives any maximum of the density on a bond between two like atoms of a non-metal or metalloid to those atoms.", "Electrons between the atoms, as in an electride, count as an atom's unless the density has a maximum there.", "The values leave out spin–orbit coupling."], "caution": "The crystal's structure or ground state is in some doubt; see the notes after the results.", "values": {"mean_charges_e": {"Ac": 1.24, "Cd": -1.24}, "mean_basin_volumes_Å3": {"Ac": 31.7, "Cd": 35.9}}, "structure": {"cell": {"a": 4.074}, "sites": [["Ac", "1a", 0, 0, 0], ["Cd", "1b", 0.5, 0.5, 0.5]], "relaxed_in": "r²SCAN", "starting_structure": "a calculated one, made by putting other elements into a structure from the Materials Project or the Crystallography Open Database and relaxing it with the learned potential PET-OMat"}, "ground_state": {"method": "r²SCAN", "program": "our DFT code", "energy_above_hull_meV_per_atom": 0, "magnetic_order": "ferromagnetic", "kind_of_order_is_decided_in_this_method": false}, "notes_on_the_results": {"notes": ["The remaining notes are on the crystal's structure and ground state.", "The magnetic order is undecided, since the lowest states are too close to rank with confidence. DFT often gives a metal weak moments that the real one lacks, so this one's may not be real."]}, "run_times": {"this_property": ["Our DFT code, r²SCAN single point with Bader charges, 2 runs (2 atoms, 3,456 k-points, spin-polarised): 48 to 57 s each on 4 vCPUs (Intel Xeon)."]}}